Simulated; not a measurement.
{"formula": "Sc4CoAl", "space_group": "F-43m", "property": "magnetic moments under pressure", "method": {"name": "r²SCAN, from cells of slightly less and more volume with the shape and atoms relaxed, at 0 K", "program": "dft", "known_error": "In our tests of r²SCAN on three strongly magnetic metals, the net moment's fall with pressure was within 12% of the measured one in two of them, but three times too small in YFe₂, and in 29 crystals whose d ln m/d ln V was 1 or more, another meta-GGA found no magnetic order in half, and typically differed by a factor of two in the rest."}, "notes": ["The remaining notes are on the crystal's structure and ground state.", "r²SCAN puts the magnetic metals Cr, Fe and Co too low in energy beside many of their compounds, so one that has been made can seem unstable, most of all where that element is among its competing phases."], "caution": "The crystal's structure or ground state is in some doubt; see the notes after the results.", "values": {"log_moment_slope_with_log_volume": 8.18, "hydrostatic_bulk_modulus_GPa": 78.0}, "structure": {"cell": {"a": 12.419}, "sites": [["Sc", "16e", 0.1, 0.1, 0.1], ["Sc", "24f", 0.3101, 0, 0], ["Sc", "24g", 0.5579, 0.25, 0.25], ["Co", "16e", 0.8908, 0.8908, 0.8908], ["Al", "16e", 0.3297, 0.3297, 0.3297]], "relaxed_in": "r²SCAN", "starting_structure": "a calculated one from the Alexandria database"}, "ground_state": {"method": "r²SCAN", "program": "dft", "energy_above_hull_meV_per_atom": 13, "magnetic_order": "ferrimagnetic", "kind_of_order_is_decided_in_this_method": false}, "notes_on_the_results": {"notes": ["With 2% less and more volume (steps of 0.02 in ln V), and the shape and atoms relaxed, in the same magnetic order, the pressure changes by +1.62 and −1.49 GPa, which is a bulk modulus of 78.0 GPa.", "The integral of the spin density's size, which is 0.19 μB per atom, changes by −15.25% when squeezed and by +17.45% when stretched, so d ln m/d ln V is 8.18. The net moment changes by −0.035 and +0.036 μB per formula unit.", "The remaining notes are on the crystal's structure and ground state.", "The magnetic order is undecided, since the lowest states are too close to rank with confidence. DFT often gives a metal weak moments that the real one lacks, so this one's may not be real."]}, "run_times": {"this_property": ["r²SCAN relaxation in a fixed cell, 3 runs (24 atoms, 6×6×6 k-mesh, spin-polarised): from 74 s (1 step) to 3.7 min (4 steps) on 16 vCPUs (Intel Xeon), summing to 6.3 min."]}}